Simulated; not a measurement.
{"formula": "Nb2VSe6", "space_group": "P-1", "property": "band gap", "method": {"name": "HSE06, without phonons or spin–orbit coupling", "program": "dft", "known_error": "In our tests on 44 magnetic insulators of 3d metals, HSE06 missed the measured gap, mostly an edge of absorption, by 0.7 eV on average, and was usually too wide."}, "notes": ["Whether the gap is direct is judged in the zone of the magnetic cell, which is twice as large as the crystal's primitive cell and folds its bands.", "HSE06 can open a false gap in a magnetic chalcogenide, pnictide or intermetallic compound of V, Cr, Fe, Co or Ni that is really a metal, or make a real gap far too wide: in one of our tests three times the measured one.", "The remaining notes are on the crystal's structure and ground state.", "Without a U, r²SCAN+rVV10 can turn an insulating sulfide or selenide with moments into a metal, as r²SCAN did GaV₄S₈ in our tests, though most such metals had no gap in HSE06 either.", "r²SCAN+rVV10 can give a metal moments that are too large, or that the real one lacks, and can choose the wrong order."], "caution": "The crystal's structure or ground state is in some doubt; see the notes after the results.", "values": {"band_gap_eV": 0.27, "gap_type": "indirect, but nearly direct", "least_direct_gap_eV": 0.29}, "structure": {"cell": {"a": 3.514, "b": 7.555, "c": 8.337, "alpha": 71.64, "beta": 78.08, "gamma": 89.8}, "sites": [["Nb", "2i", 0.3848, 0.685, 0.3005], ["V", "1a", 0, 0, 0], ["Se", "2i", 0.1598, 0.0766, 0.6713], ["Se", "2i", 0.1678, 0.5801, 0.6579], ["Se", "2i", 0.4892, 0.2459, 0.014]], "relaxed_in": "r²SCAN+rVV10", "starting_structure": "a calculated one from the Alexandria database"}, "ground_state": {"method": "r²SCAN+rVV10", "program": "dft", "energy_above_hull_meV_per_atom": 32, "band_gap_eV": 0.0, "magnetic_order": "antiferromagnetic"}, "notes_on_the_results": {"notes": ["The remaining notes are on the crystal's structure and ground state.", "The crystal's relaxation began in space group C2/m with 9 atoms in the primitive cell, and didn't keep that symmetry.", "Against the structure on which the magnetic orders were first compared, the lowest one's relaxation strains the crystal by up to 1.8% and shifts atoms by up to 0.18 Å."]}, "run_times": {"this_property": ["HSE06 single point with band energies, 5 runs (18 atoms, 48 k-points, spin-polarised): from 83 s (bands at 7 k-points) to 2.4 min (bands at 6 k-points) on 32 vCPUs (AMD EPYC), summing to 8.5 min.", "PBEsol+U single point, 7 runs (18 atoms, 8 k-points, spin-polarised): 12 to 37 s each on 4 vCPUs (AMD EPYC), summing to 2.0 min.", "PBEsol+U search for the lowest filling of the orbitals (18 atoms, 8 k-points, spin-polarised, light settings): 1.8 min on 4 vCPUs (AMD EPYC).", "Together these used 4.8 vCPU-hours."]}}